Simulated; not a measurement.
{"formula": "GaVO4", "space_group": "C2/m", "property": "relaxed structure and formation energy", "method": {"name": "r²SCAN", "program": "dft", "known_error": "On oxides and halides in our tests, it missed measured formation enthalpies by 0.07 eV per atom and volumes by 1% on average. Its competing phases and elements may have used any of our builds. Put on one zero, their energies agreed within 0.13 meV per atom in nine of ten, but about one magnetic run in fifty ended in another state."}, "notes": ["A learned potential took the relaxation's first steps, and DFT finished it. No distortion of lower symmetry was looked for, except any that an order of spins or orbitals brings, so the crystal may be unstable against one.", "The hull is built from a list of measured and predicted phases of these elements, in the same method. Most of those were relaxed by a learned potential and then loosely by DFT, which in a few left the potential's cell as it was.", "In our tests the cohesive energies of 22 transition metals missed by 0.4 eV per atom on average, and a compound carries its elements' errors in proportion.", "A label such as O1 counts that element's sites, in the structure's order.", "The formation energy is relative to α-Ga, bcc V and O₂ molecules.", "In our tests on thirteen oxides of pentavalent V, the gap in r²SCAN was from 13% narrower than the measured one to 30% wider, and more often wider."], "values": {"formation_energy_eV_per_atom": -2.307, "energy_above_hull_meV_per_atom": 24, "cohesive_energy_eV_per_atom": 5.45, "band_gap_eV": 2.57, "gap_is_direct": false, "least_direct_gap_eV": 2.68, "density_g_per_cm3": 4.52, "volume_Å3_per_atom": 11.31, "magnetic_order": "none", "dimensions_of_bonding": 3, "is_polar": false, "nearest_neighbours_Å": {"V–O": 1.64, "Ga–O": 1.88}, "neighbours": {"Ga": "6 O at 1.88 to 2.15 Å [GaO₆ octahedron, uneven bonds, angles 76 to 103°]", "V": "6 O (4 at 1.64 to 1.87, 1 at 2.11 and 1 at 2.41 Å) [VO₆ octahedron, uneven bonds, angles 72 to 107°]", "O1": "2 V at 1.70 and 2.41 Å and 1 Ga at 1.91 Å", "O2": "1 V at 1.64 Å and 1 Ga at 1.94 Å (V–O–Ga 173°)", "O3": "3 Ga (2 at 1.88 and 1 at 2.15 Å) and 1 V at 2.11 Å", "O4": "2 V at 1.87 Å (149° apart) and 1 Ga at 2.08 Å"}, "shortest_distances_of_other_pairs_Å": {"Ga–Ga": 3.04, "Ga–V": 3.1, "V–V": 3.28}, "lowest_mixture_of_other_formulas": [{"formula": "GaV3O9", "space_group": "C2/c", "share_of_atoms": 0.722, "formation_energy_eV_per_atom": -2.405, "structure_is_from": "Alexandria"}, {"formula": "Ga2O3", "space_group": "C2/m", "share_of_atoms": 0.278, "formation_energy_eV_per_atom": -2.087, "structure_is_from": "the Materials Project"}], "energy_above_that_mixture_meV_per_atom": 9}, "structure": {"cell": {"a": 12.028, "b": 3.615, "c": 6.548, "beta": 107.58}, "sites": [["Ga", "4i", 0.1991, 0, 0.3076], ["V", "4i", 0.0996, 0, 0.7348], ["O", "4i", 0.0488, 0, 0.3491], ["O", "4i", 0.1366, 0, 0.9978], ["O", "4i", 0.2557, 0, 0.6515], ["O", "4i", 0.3712, 0, 0.3046]], "relaxed_in": "r²SCAN", "before_relaxation": {"source": "a calculated one from the Alexandria database", "space_group": "C2/m", "cell": {"a": 12.236, "b": 3.674, "c": 6.603, "beta": 107.54}, "sites": [["Ga", "4i", 0.1978, 0, 0.3043], ["V", "4i", 0.0993, 0, 0.7287], ["O", "4i", 0.0511, 0, 0.3572], ["O", "4i", 0.1337, 0, 0.996], ["O", "4i", 0.2555, 0, 0.6532], ["O", "4i", 0.3705, 0, 0.3044]]}}, "notes_on_the_results": {"notes": ["Through its 6 O, Ga shares edges with 2 Ga and 3 V, and corners with 2 Ga (Ga–O–Ga 147°) and 2 V. Through its 6 O, V shares edges with 3 Ga and 1 V, and corners with 2 Ga and 2 V (V–O–V 149°).", "The crystal lies 24 meV per atom above another structure of this formula, one built by analogy with a form of InVO₄, in space group Cmcm. That structure has a formation energy of −2.331 eV per atom and 11.4 Å³ per atom, and is listed with 12 atoms in its primitive cell. On its own mesh of k-points, that structure's gap is 3.6 eV in r²SCAN.", "The relaxed crystal is itself among the listed phases, one built by analogy.", "No moments survive from a start with parallel spins.", "The band gap is indirect, from a point near k = (0.03, 0.53, 0.03) to a point near k = (0.94, 0.33, −0.39). The least direct gap lies at a point near k = (0.97, 0.42, −0.14). Here k is in the reciprocal axes of the conventional cell."]}, "run_times": {"relaxation_and_ground_state": ["The learned potential PET-OMat, first guess at the structure, which DFT may not use (12 atoms): 7 s on 4 vCPUs (AMD EPYC).", "r²SCAN single point, 2 runs (12 atoms): 10 s (80 k-points, spin-polarised) and 13 s (288 k-points) on 4 vCPUs (AMD EPYC).", "r²SCAN relaxation (12 atoms, 80 k-points, 6 steps): 10 s on 4 vCPUs (AMD EPYC).", "r²SCAN single point with band energies (12 atoms, 80 k-points, bands at 142 k-points): 7 s on 16 vCPUs (AMD EPYC).", "r²SCAN single point with band energies (12 atoms, 80 k-points, bands at 38 k-points): 9 s on 4 vCPUs (AMD EPYC).", "Together these used 5.1 vCPU-minutes."]}}